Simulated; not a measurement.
{"formula": "CoSc2IrO8", "space_group": "Cmmm", "property": "lattice thermal conductivity", "of": {"temperature_K": 300}, "method": {"name": "the phonons' Boltzmann equation with three-phonon, four-phonon and isotope scattering but none by electrons or spins, and wave-like tunnelling between branches, on forces from r²SCAN+U", "program": "The DFT code, phono3py 4.13 and FourPhonon 1.3, with our own scripts for the force constants", "known_error": "In our test on six metals, against the lattice's part in published calculations that have the electrons' scattering, three came within 15% and three were about 2 to 4 times too high, and four carbides and nitrides that we checked for their high values were 4 to 9 times too high."}, "notes": ["Co and Ir are ordered here on sites with like surroundings, over which a real sample may mix them at random. The conductivity is the ordered model's. Scattering by disorder is left out, so the disordered alloy's may be several times lower, above all where it mixes unlike masses.", "The conductivity is a mean over directions, for the perfect lattice as it is at 0 K, whether or not that survives to this temperature.", "The force constants were fitted to the forces in 118 randomly displaced supercells, without the long-range forces of Born charges, which need a gap.", "The forces are those of the ferrimagnetic state that was calculated, at 0 K. Heat that the spins carry is left out, and so is their scattering of phonons. That scattering would lower the lattice's part, above all where the spins are disordered.", "The strongest bonds set the cubic forces' share, which says little of a loosely held atom.", "The carriers' medians are weighted by the heat that each mode carries, and that of the free path needn't be the product of the other two. These medians follow whichever modes still carry the heat, so more scattering can raise them.", "Branches are counted from the lowest at each wavevector.", "The phonons' mesh has 686 wavevectors, and a listed mode's share of the heat is that of all its equivalent wavevectors together. The modes nearest Γ also stand for the longer waves that the mesh misses, so their shares, and those of the lowest frequencies, depend on the mesh.", "Tunnelling between branches is in the conductivity, and is left out of the shares of the heat and of the medians.", "An element's sites are numbered in the order in which the structure lists them.", "The heat capacity and the diffusivity too are the vibrations' alone.", "The supercells' electrons are smeared by 0.2 eV, which weakens any anomaly that comes from the Fermi surface.", "Wavevectors q are in the reciprocal axes of the conventional cell.", "The values leave out spin–orbit coupling.", "The remaining notes are on the crystal's structure and ground state.", "The magnetic orders were compared without spin–orbit coupling, which is strong on Ir, and can change which is lowest.", "r²SCAN+U can choose the wrong magnetic order, or give one to a crystal that really has none."], "caution": "Some of these results are doubtful; see the notes after them.", "values": {"conductivity_W_per_m_K": 9.4, "conductivity_by_axis_W_per_m_K": {"a": 10, "b": 8.5, "c": 9.1}, "isotopically_pure_conductivity_W_per_m_K": 9.4, "conductivity_in_100_nm_grains_W_per_m_K": 6.5, "conductivity_by_axis_within_one_100_nm_grain_W_per_m_K": {"a": 6.7, "b": 6.1, "c": 6.7}, "frequency_below_which_heat_is_carried_in_100_nm_grains_cm-1": {"50%": 97, "90%": 284}, "percent_of_heat_by_the_lowest_three_branches_in_100_nm_grains": 70, "lattice_thermal_diffusivity_mm2_per_s": 3.4, "isochoric_heat_capacity_MJ_per_m3_K": 2.8, "heat_carriers": {"median_free_path_nm": 29, "median_speed_km_per_s": 3.5, "median_lifetime_ps": 7.8, "percent_of_heat_capacity_that_carries_half_the_heat": 1.3}, "frequency_below_which_heat_is_carried_cm-1": {"50%": 80, "90%": 235}, "percent_of_heat_by_frequency_cm-1": {"0 to 50": 20, "50 to 100": 44, "100 to 150": 19, "150 to 200": 4, "200 to 250": 4, "250 to 300": 2, "300 to 350": 2, "over 350": 5}, "percent_of_heat_by_branch": {"1": 34, "2": 27, "3": 17, "4": 3, "5": 2, "6": 2, "7 to 36": 14}, "modes_that_carry_the_most_heat": [{"branch": 3, "at": "q = (1/7, 1/7, 0)", "equivalent_wavevectors": 4, "frequency_cm-1": 65, "speed_km_per_s": 7.1, "lifetime_ps": 17, "percent_of_heat": 2.7}, {"branch": 1, "at": "q = (0, 1/7, 1/7)", "equivalent_wavevectors": 4, "frequency_cm-1": 36, "speed_km_per_s": 4.0, "lifetime_ps": 52, "percent_of_heat": 2.6}, {"branch": 1, "at": "q = (1/7, 0, 0)", "equivalent_wavevectors": 2, "frequency_cm-1": 18, "speed_km_per_s": 2.4, "lifetime_ps": 250, "percent_of_heat": 2.6}, {"branch": 3, "at": "q = (1/7, 0, 0)", "equivalent_wavevectors": 2, "frequency_cm-1": 62, "speed_km_per_s": 7.9, "lifetime_ps": 21, "percent_of_heat": 2.3}, {"branch": 2, "at": "q = (0, 0, 1/7)", "equivalent_wavevectors": 2, "frequency_cm-1": 33, "speed_km_per_s": 4.3, "lifetime_ps": 66, "percent_of_heat": 2.3}, {"branch": 2, "at": "q = (1/7, 0, 0)", "equivalent_wavevectors": 2, "frequency_cm-1": 32, "speed_km_per_s": 4.2, "lifetime_ps": 62, "percent_of_heat": 2.0}, {"branch": 2, "at": "q = (1/7, 1/7, 0)", "equivalent_wavevectors": 4, "frequency_cm-1": 53, "speed_km_per_s": 5.9, "lifetime_ps": 16, "percent_of_heat": 1.7}, {"branch": 2, "at": "q = (1/7, 2/7, 0)", "equivalent_wavevectors": 4, "frequency_cm-1": 67, "speed_km_per_s": 6.8, "lifetime_ps": 14, "percent_of_heat": 1.6}], "heat_capacity_weighted_anharmonic_linewidth_percent_of_frequency": 2.3, "cubic_forces_at_classical_thermal_displacements_percent_of_harmonic": 15, "four_phonon_percent_of_heat_carrying_phonons_scattering": 6, "tunnelling_percent_of_conductivity": 4}, "structure": {"cell": {"a": 6.407, "b": 6.72, "c": 6.303}, "sites": [["Co", "2a", 0, 0, 0], ["Sc", "4l", 0, 0.5, 0.2433], ["Ir", "2d", 0, 0, 0.5], ["O", "4g", 0.2845, 0, 0], ["O", "4h", 0.2931, 0, 0.5], ["O", "8n", 0, 0.1867, 0.2738]], "relaxed_in": "r²SCAN+U (U = 2.3 eV on Co)", "starting_structure": "a calculated one from the Alexandria database"}, "ground_state": {"method": "r²SCAN+U", "program": "dft", "energy_above_hull_meV_per_atom": 95, "magnetic_order": "ferrimagnetic"}, "notes_on_the_results": {"notes": ["In r²SCAN+U the crystal has no gap, or one of under 0.1 eV. Heat that electrons carry, which is most of a good metal's, is left out, and so is their scattering of phonons. In our test, InAs, InSb and black phosphorus, whose calculated gaps are under 0.1 eV, came within 13% of their measured conductivities. Cu, TiC and θ-TaN came within 15% of the lattice's part in published calculations that have that scattering, but W was 4 times as high. Al was about 2 to 3.5 times as high as published even without it. TiN, HfN, TaC and NbC, which were checked for their high values, were 4 to 9 times as high as published lattice parts.", "The conductivity would be 7% higher without four-phonon scattering, and 1% higher in the relaxation-time approximation.", "Our own correction for the longest sound waves, which phono3py's mesh samples poorly, gives 11% of the conductivity.", "The grains' walls are taken to scatter every phonon. The conductivity in grains includes 0.37 W/(m K) of tunnelling, which was calculated again with the walls' scattering added to the modes' widths. The values by axis within one grain include tunnelling.", "Tunnelling isn't calculated again for the mean values without four-phonon scattering and with one isotope of each element, but is held at 0.36 W/(m K).", "By the fitted force constants, the lowest optical mode at Γ is 107 cm⁻¹, with 100% of its kinetic energy on O (45% on O3 and 39% on O2); and the lowest mode of the waves that double the cell, at the zone-boundary point q = (1, 0, 0), is 62 cm⁻¹, moving the atoms mostly along a, with 45% of its kinetic energy on Ir, 23% on Sc, 17% on O and 15% on Co. A mode can be low because its atoms are heavy, so these shares needn't show which atom is held most loosely.", "A separate calculation of its harmonic spectrum, by frozen waves, found no imaginary mode at its own wavevectors.", "The remaining notes are on the crystal's structure and ground state.", "The crystal comes out as a metal with its U, which suits insulators: a U favours moments, and an order of charges or orbitals that would open a gap can be missed.", "Spin–orbit coupling takes the ground state's density of states at the Fermi level from 0.26 to 0.32 per eV per atom."]}, "run_times": {"this_property": ["Drawing of randomly displaced supercells: 3 s on 4 vCPUs (Intel Xeon).", "r²SCAN+U single point, 122 runs (spin-polarised): from 39 s (36 atoms, 48 k-points) to 4.2 min (60 atoms, 80 k-points) on 16 vCPUs, summing to 3.1 h.", "phono3py and FourPhonon, phonon Boltzmann transport with three-phonon scattering and randomly sampled four-phonon processes, after a fit of force constants to given forces (12 atoms, 686 three-phonon q-points): 4.2 min on 16 vCPUs (Intel Xeon).", "Together these used 50 vCPU-hours."]}}